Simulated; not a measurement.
{"formula": "Pd2CuAl", "space_group": "Fm-3m", "property": "plasma frequency and Fermi velocity", "method": {"name": "r²SCAN", "program": "The DFT code and BoltzTraP2 26.3.1", "known_error": "In our tests on 28 metals, its plasma frequencies missed the measured ones by 13% in the median and were mostly too high, most of all in the magnets Fe and FeSn, at 1.7 and 2.6 times the measured."}, "notes": ["BoltzTraP2 interpolated the bands from 145 irreducible k-points. The sums over the Fermi surface are at 300 K, without spin–orbit coupling. The plasma frequency is Drude's, unscreened. All electrons are taken to have one mean free path λ, which isn't calculated. Correlations that make electrons heavier are left out."], "caution": "The crystal's structure or ground state is in some doubt; see the notes after the results.", "values": {"plasma_frequency_eV": 7.36, "rms_fermi_velocity_1e5_m_per_s": 8.52, "resistivity_times_mean_free_path_1e-16_ohm_m2": 8.03}, "structure": {"cell": {"a": 6.011}, "sites": [["Pd", "8c", 0.25, 0.25, 0.25], ["Cu", "4a", 0, 0, 0], ["Al", "4b", 0.5, 0.5, 0.5]], "relaxed_in": "r²SCAN", "starting_structure": "a calculated one from the Materials Project"}, "ground_state": {"method": "r²SCAN", "program": "dft", "energy_above_hull_meV_per_atom": 13, "magnetic_order": "none"}, "notes_on_the_results": {"notes": ["On their own k-mesh, these sums have 0.39 states per eV and atom at the Fermi level.", "The remaining notes are on the crystal's structure and ground state.", "The crystal lies 13 meV per atom above another structure of this formula, one from OQMD in space group I4/mmm."]}, "run_times": {"this_property": ["r²SCAN single point with band energies, 3 runs (4 atoms, 9×9×9 k-mesh): from 5 s (bands at 56 k-points) to 7 s (bands at 320 k-points) on 4 vCPUs (AMD EPYC), summing to 19 s.", "BoltzTraP2, band interpolation and Boltzmann transport, 2 runs (4 atoms, 3 bands): 10 s (145 irreducible k-points) and 11 s (56 irreducible k-points) on 4 vCPUs (AMD EPYC).", "Together these used 2.7 vCPU-minutes."]}}